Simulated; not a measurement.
{"formula": "K2ZnPu3O12", "space_group": "P-1", "property": "relaxed structure and formation energy", "method": {"name": "r²SCAN+U (U = 1 eV on Pu)", "program": "dft", "known_error": "On 18 oxides and halides of Np and Pu in our tests, each left out of the fit of its elements' energies, it missed measured formation enthalpies by 0.04 eV per atom on average, but, partly against estimated enthalpies, it put some halides 0.05 to 0.27 too low."}, "notes": ["DFT took every step of the relaxation. No distortion of lower symmetry was looked for, except any that an order of spins or orbitals brings, so the crystal may be unstable against one.", "The values with spin–orbit coupling rest on a further run, with no atom moved and the spins started along c. All the others leave it out.", "The hull is built from a list of measured and predicted phases of these elements, in the same method. Most of those were relaxed by a learned potential and then loosely by DFT, which in a few left the potential's cell as it was.", "The energies of the metals with a U, and of O₂, F₂ and Cl₂, each have a shift that is fitted to measured formation enthalpies.", "The density takes Pu's mass number as 244.", "A label such as Pu1 counts that element's sites, in the structure's order.", "The formation energy is relative to bcc K, hcp Zn, Pu's fitted energy and O₂'s fitted energy.", "Our list of phases has no other structure of this formula, so none was compared.", "The moments on plutonium are the spins alone, without the orbital moment, which opposes the spin and is usually as large or larger. The real moments on plutonium, and their order, may be quite different, or they may vanish.", "Plutonium has no stable isotope, so this crystal is radioactive.", "The formation energy isn't corrected for spin–orbit coupling.", "In our tests on NpO₂ and PuO₂, the gap in r²SCAN+U was 0.9 to 1.4 eV too narrow (against the measured gaps in McCleskey et al., J. Appl. Phys. 113, 013515, 2013).", "With spin–orbit coupling a gap in r²SCAN+U is usually too narrow, so it needn't be nearer the real one than the gap without.", "r²SCAN+U can choose the wrong magnetic order, or give one to a crystal that really has none.", "With a U, an order of the f orbitals can distort a crystal far more than it really does."], "caution": "Some of these results are doubtful; see the notes after them.", "values": {"formation_energy_eV_per_atom": -2.248, "energy_above_hull_meV_per_atom": 132, "band_gap_eV": 1.33, "gap_is_direct": true, "least_direct_gap_eV": 1.33, "density_g_per_cm3": 5.74, "volume_Å3_per_atom": 17.15, "magnetic_order": "ferrimagnetic", "kind_of_order_is_decided_in_this_method": true, "net_moment_μB_per_formula_unit": 2.0, "band_gap_with_spin_orbit_eV": 1.09, "dimensions_of_bonding": 3, "is_polar": false, "nearest_neighbours_Å": {"Pu–O": 1.82, "Zn–O": 2.02, "K–O": 2.85}, "neighbours": {"K": "8 O at 2.85 to 3.59 Å [2 more O at 3.77 to 3.85 Å]", "Zn": "6 O (2 at 2.02, 2 at 2.04 and 2 at 2.11 Å) [ZnO₆ octahedron, angles 86 to 94°]", "Pu1 and Pu2": "6 O at 1.86 to 2.18 Å [PuO₆ octahedron, uneven bonds]", "Pu3": "6 O (2 at 1.82, 2 at 2.12 and 2 at 2.29 Å, the nearest two 180° apart) [PuO₆ octahedron, uneven bonds, angles 85 to 95°]", "O1": "2 Pu at 2.05 and 2.18 Å (139° apart) and 2 K at 2.91 and 3.53 Å", "O2 and O6": "1 Pu at 1.82 to 1.87 Å, 1 Zn at 2.02 to 2.11 Å and 1 K at 2.85 to 3.19 Å", "O3": "1 Pu at 1.86 Å, 1 Zn at 2.04 Å and 1 K at 3.24 Å", "O4": "2 Pu at 1.96 and 2.29 Å (134° apart) and 2 K at 2.97 and 3.59 Å", "O5": "2 Pu at 2.09 and 2.12 Å (137° apart) and 1 K at 3.03 Å"}, "shortest_distances_of_other_pairs_Å": {"Zn–Pu": 3.66, "K–Pu": 3.8, "K–Zn": 3.84, "Pu–Pu": 3.91}, "lowest_mixture_of_other_formulas": [{"formula": "K2Pu2O7", "space_group": "P-1", "share_of_atoms": 0.611, "formation_energy_eV_per_atom": -2.598, "structure_is_by_analogy": true}, {"formula": "PuO2", "space_group": "Fm-3m", "share_of_atoms": 0.167, "formation_energy_eV_per_atom": -3.613, "structure_is_from": "the Materials Project"}, {"formula": "ZnO", "space_group": "P6_3mc", "share_of_atoms": 0.111, "formation_energy_eV_per_atom": -1.71, "structure_is_from": "the Materials Project"}, {"formula": "O2", "share_of_atoms": 0.111}], "energy_above_that_mixture_meV_per_atom": 132}, "structure": {"cell": {"a": 7.322, "b": 7.345, "c": 7.354, "alpha": 65.18, "beta": 64.46, "gamma": 64.59}, "sites": [["K", "2i", 0.3179, 0.5018, 0.3289], ["Zn", "1a", 0, 0, 0], ["Pu", "1b", 0, 0, 0.5], ["Pu", "1c", 0, 0.5, 0], ["Pu", "1d", 0.5, 0, 0], ["O", "2i", 0.0487, 0.689, 0.6724], ["O", "2i", 0.0506, 0.6895, 0.0675], ["O", "2i", 0.0629, 0.0579, 0.6853], ["O", "2i", 0.3041, 0.3487, 0.9328], ["O", "2i", 0.3199, 0.9172, 0.3214], ["O", "2i", 0.3292, 0.9206, 0.945]], "relaxed_in": "r²SCAN+U (U = 1 eV on Pu)", "before_relaxation": {"source": "a calculated one from the Alexandria database", "space_group": "R-3m", "cell": {"a": 7.861, "c": 17.603}, "sites": [["K", "6c", 0, 0, 0.374], ["Zn", "3a", 0, 0, 0], ["Pu", "9d", 0.5, 0, 0.5], ["O", "18h", 0.1294, 0.8706, 0.9363], ["O", "18h", 0.1296, 0.8704, 0.1909]]}}, "notes_on_the_results": {"notes": ["The crystal's relaxation began in space group R-3m with 18 atoms in the primitive cell, and didn't keep that symmetry.", "Through its 6 O, Zn shares corners with 6 Pu. Through its 6 O, each Pu shares corners with 2 Zn and 4 Pu (Pu–O–Pu 134 to 139°). That count leaves out K.", "Occupations of the f shells' natural orbitals, out of 1 for each spin, with U = 1 eV on Pu: Pu1, majority 0.99, 0.60, 0.45, 0.44, 0.26, 0.25, 0.20 and minority 0.50, 0.29, 0.28, 0.22, 0.21, 0.18, 0.00; Pu3, majority 0.99, 0.97, 0.63, 0.35, 0.29, 0.21, 0.15 and minority 0.51, 0.25, 0.21, 0.15, 0.13, 0.07, 0.00; Pu2, majority 0.99, 0.59, 0.53, 0.35, 0.25, 0.23, 0.20 and minority 0.49, 0.38, 0.24, 0.23, 0.22, 0.20, 0.00. These 5f orbitals are found without spin–orbit coupling, which would mix them, so the real states are combinations of them.", "The electrons with a U may settle in several states, and this is the lowest that a search found in this cell. The orbitals with a U have less symmetry than the starting structure, and the atoms were free to follow.", "The band gap is direct, at the zone-boundary point k = (0.5, 0.5, 0.5). Both edges of the gap belong to the majority spin. Here k is in the reciprocal axes of the conventional cell."]}, "run_times": {"relaxation_and_ground_state": ["The learned potential PET-OMat, first guess at the structure, which DFT may not use (18 atoms): 9 s on 4 vCPUs (AMD EPYC).", "r²SCAN+U single point, 26 runs (18 atoms): from 36 s to 9.7 min (both of those: 3×3×3 k-mesh, spin-polarised) on 4 vCPUs (Intel Xeon), summing to 86 min.", "r²SCAN+U single point, 52 runs (spin-polarised): from 15 s (18 atoms, 3×3×3 k-mesh, light settings) to 2.0 min (36 atoms, 12 k-points, light settings) on 16 vCPUs (Intel Xeon), summing to 41 min.", "r²SCAN+U search for the lowest filling of the orbitals, 6 runs (18 atoms, spin-polarised, light settings): from 57 s (12 k-points) to 4.6 min (2×2×2 k-mesh) on 4 vCPUs (Intel Xeon), summing to 14 min.", "r²SCAN+U relaxation, 14 runs (spin-polarised): from 2.0 min (18 atoms, 5×5×5 k-mesh, 2 steps) to 28 min (18 atoms, 4×4×4 k-mesh, 24 steps) on 16 vCPUs (Intel Xeon), summing to 2.4 h.", "r²SCAN+U single point with band energies, 4 runs (18 atoms, spin-polarised): from 35 s (3×3×3 k-mesh, bands at 14 k-points) to 2.4 min (144 k-points, bands at 154 k-points) on 16 vCPUs (Intel Xeon), summing to 6.7 min.", "r²SCAN+U+SOC single point with band energies, 2 runs (18 atoms, 3×3×3 k-mesh): 5.5 min (bands at 14 k-points) and 20 min (with a search for the band edges over many further k-points) on 16 vCPUs (Intel Xeon).", "Together these used 65 vCPU-hours."]}}